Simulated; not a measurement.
{"formula": "Hf3Mn2Ga4", "space_group": "C2/m", "property": "magnetic ground state among collinear orders", "method": {"name": "r²SCAN", "program": "dft", "known_error": "On metals of V to Ni other than oxides and halides in our tests, it told rightly whether a magnet has a net moment or is an antiferromagnet in 82 of 96, made strong magnets' net moments 14% too large on average, and gave moments to 13 of 22 that have no magnetic order. Its competing phases and elements may have used any of our builds. Put on one zero, their energies agreed within 0.13 meV per atom in nine of ten, but about one magnetic run in fifty ended in another state."}, "notes": ["The moments are spins alone, and a site's is that within a sphere whose radius is about 0.4 of its atom's shortest bond.", "A label such as Hf2 counts that element's sites, in the structure's order.", "The values with spin–orbit coupling rest on a further run, with no atom moved and the spins started along c. All the others leave it out.", "Plain r²SCAN's moments in the antiferromagnetic metals that we tested were about right where the measured ones are large, but 1 to 2 μB too high where those are about 2 μB or less. Plain r²SCAN also gives moments, small or large, to many metals that have no magnetic order."], "caution": "Some of these results are doubtful; see the notes after them.", "structure": {"cell": {"a": 9.872, "b": 4.35, "c": 8.131, "beta": 119.14}, "sites": [["Hf", "2a", 0, 0, 0], ["Hf", "4i", 0.3388, 0, 0.3271], ["Mn", "4i", 0.3812, 0, 0.7158], ["Ga", "4i", 0.0735, 0, 0.4016], ["Ga", "4i", 0.2965, 0, 0.958]], "relaxed_in": "r²SCAN", "starting_structure": "a calculated one from the Alexandria database"}, "values": {"magnetic_order": "antiferromagnetic", "kind_of_order_is_decided_in_this_method": true, "net_moment_μB_per_formula_unit": 0.0, "site_moments_μB": {"Hf2": [0.06, -0.06], "Mn": [3.36, -3.36]}, "with_spin_orbit": {"sizes_of_spin_moments_μB": {"Mn": 3.36}}, "without_it_on_the_same_k_points": {"sizes_of_spin_moments_μB": {"Mn": 3.36}}, "list_of_orders": [{"order": "the ground state's order (spins opposed in half of the Mn–Mn pairs at 3.72 Å, none at 4.24 Å and none at 5.05 Å)", "energy_meV_per_magnetic_atom": -40}, {"order": "spins opposed in half of the Mn–Mn pairs at 3.72 Å, all at 4.24 Å and none at 5.05 Å", "energy_meV_per_magnetic_atom": -27}, {"order": "spins opposed in none of the Mn–Mn pairs at 3.72 Å, all at 4.24 Å and none at 5.05 Å", "energy_meV_per_magnetic_atom": -24}, {"order": "spins opposed in none of the Mn–Mn pairs at 3.72 Å, all at 4.24 Å and all at 5.05 Å", "energy_meV_per_magnetic_atom": -3.5}, {"order": "parallel spins", "energy_meV_per_magnetic_atom": 0}, {"order": "spins opposed in all of the Mn–Mn pairs at 3.72 Å, all at 4.24 Å and all at 5.05 Å", "energy_meV_per_magnetic_atom": 63}]}, "ground_state": {"method": "r²SCAN", "program": "dft", "energy_above_hull_meV_per_atom": 48}, "notes_on_the_results": {"notes": ["By their coarse meshes of k-points, the list's energies can be several meV off.", "Spins are opposed in half of the Mn–Mn pairs at 3.86 Å and in none at 4.04 Å. The spins form (110) layers 0.9 to 3.0 Å apart, two up and two down.", "This is the lowest state found from 12 collinear starts. The list's distances and energies, per Mn, are from rougher runs with fewer k-points, on the structure relaxed from parallel spins. With the two compared states relaxed and with the full k-points, this state lies 59 meV per Mn below parallel spins. The list leaves out further states, from −2.8 up.", "In its magnetic order, a distortion shifts atoms by up to 0.01 Å, which is averaged out in the structure that is given."]}}